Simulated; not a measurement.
{"formula": "FeSb(P2O7)2", "space_group": "Pna2_1", "property": "relaxed structure and formation energy", "method": {"name": "r²SCAN+U (U = 2.5 eV on Fe)", "program": "dft", "known_error": "On oxides and halides with a U in our tests, it missed measured formation enthalpies by 0.03 eV per atom and volumes by 1% on average. Its competing phases and elements may have used any of our builds. Put on one zero, their energies agreed within 0.13 meV per atom in nine of ten, but about one magnetic run in fifty ended in another state."}, "notes": ["A learned potential took the relaxation's first steps, and DFT finished it. No distortion of lower symmetry was looked for, except any that an order of spins or orbitals brings, so the crystal may be unstable against one.", "The values with spin–orbit coupling rest on a further run, with no atom moved and the spins started along c. All the others leave it out.", "The hull is built from a list of measured and predicted phases of these elements, in the same method. Most of those were relaxed by a learned potential and then loosely by DFT, which in a few left the potential's cell as it was.", "The energies of the metals with a U, and of O₂, F₂ and Cl₂, each have a shift that is fitted to measured formation enthalpies.", "A label such as P1 counts that element's sites, in the structure's order.", "The formation energy is relative to Fe's fitted energy, rhombohedral Sb, black P (measured enthalpies usually start from red P or else from white P, which lies higher) and O₂'s fitted energy.", "Our list of phases has no other structure of this formula, so none was compared.", "The relaxed crystal is itself among the listed phases, one from the Materials Project.", "In our tests on oxides, the gap in r²SCAN with a U missed measured ones by 0.5 eV on average, and was about as often too wide as too narrow.", "r²SCAN+U can choose the wrong magnetic order, or give one to a crystal that really has none."], "structure": {"cell": {"a": 7.88, "b": 15.943, "c": 7.901}, "sites": [["Fe", "4a", 0.0109, 0.1263, -0.0012], ["Sb", "4a", 0.0211, 0.3771, 0.4961], ["P", "4a", 0.0929, 0.8148, 0.1103], ["P", "4a", 0.1003, 0.5682, 0.3751], ["P", "4a", 0.1069, 0.3253, 0.1081], ["P", "4a", 0.1223, 0.0728, 0.3975], ["O", "4a", 0.0125, 0.3163, 0.2815], ["O", "4a", 0.0245, 0.4265, 0.7239], ["O", "4a", 0.01, 0.4056, 0.0318], ["O", "4a", 0.024, 0.9983, 0.4555], ["O", "4a", 0.0612, 0.1545, 0.5008], ["O", "4a", 0.068, 0.249, 0.0048], ["O", "4a", 0.069, 0.7195, 0.1199], ["O", "4a", 0.103, 0.8549, 0.2793], ["O", "4a", 0.1201, 0.0965, 0.2139], ["O", "4a", 0.1389, 0.4746, 0.4049], ["O", "4a", 0.1917, 0.5644, 0.9593], ["O", "4a", 0.2107, 0.8511, 0.6235], ["O", "4a", 0.2388, 0.1163, 0.8621], ["O", "4a", 0.2481, 0.3302, 0.5058]], "relaxed_in": "r²SCAN+U (U = 2.5 eV on Fe)", "before_relaxation": {"source": "a calculated one from the Materials Project", "space_group": "Pna2_1", "cell": {"a": 8.029, "b": 16.156, "c": 8.039}, "sites": [["Fe", "4a", 0.0082, 0.1267, 0], ["Sb", "4a", 0.0124, 0.3773, 0.4958], ["P", "4a", 0.1014, 0.8149, 0.1109], ["P", "4a", 0.1022, 0.5683, 0.3783], ["P", "4a", 0.1074, 0.325, 0.1083], ["P", "4a", 0.1138, 0.0728, 0.3966], ["O", "4a", 0.0114, 0.3187, 0.2796], ["O", "4a", 0.0117, 0.4277, 0.7216], ["O", "4a", 0.0161, 0.404, 0.0254], ["O", "4a", 0.0243, 0.9965, 0.4541], ["O", "4a", 0.0459, 0.1528, 0.4972], ["O", "4a", 0.0677, 0.2477, 0.0114], ["O", "4a", 0.0778, 0.72, 0.1166], ["O", "4a", 0.1014, 0.8527, 0.2805], ["O", "4a", 0.1093, 0.0957, 0.2148], ["O", "4a", 0.1353, 0.475, 0.4132], ["O", "4a", 0.2012, 0.5668, 0.9573], ["O", "4a", 0.212, 0.8499, 0.6232], ["O", "4a", 0.2373, 0.115, 0.8727], ["O", "4a", 0.2366, 0.3298, 0.5157]]}}, "values": {"formation_energy_eV_per_atom": -2.214, "energy_above_hull_meV_per_atom": 6, "band_gap_eV": 3.05, "gap_is_direct": false, "least_direct_gap_eV": 3.06, "density_g_per_cm3": 3.52, "volume_Å3_per_atom": 12.41, "magnetic_order": "antiferromagnetic", "kind_of_order_is_decided_in_this_method": true, "net_moment_μB_per_formula_unit": 0.0, "formation_energy_with_spin_orbit_eV_per_atom": -2.212, "band_gap_with_spin_orbit_eV": 3.03, "dimensions_of_bonding": 3, "is_polar": true, "nearest_neighbours_Å": {"P–O": 1.48, "Sb–O": 1.94, "Fe–O": 1.96}, "neighbours": {"Fe": "6 O at 1.96 to 2.10 Å [FeO₆ octahedron, angles 84 to 98°]", "Sb": "6 O (2 at 1.94, 2 at 1.95 and 2 at 1.96 Å) [SbO₆ octahedron, angles 82 to 98°]", "P1, P2, P3 and P4": "4 O at 1.48 to 1.61 Å", "O1, O2, O7, O10, O11 and O14": "1 P at 1.52 to 1.57 Å and 1 Sb at 1.94 to 1.96 Å (P–O–Sb 134 to 147°)", "O3 and O5": "2 P at 1.57 to 1.61 Å (140° apart)", "O4, O6, O8, O9, O12 and O13": "1 P at 1.48 to 1.50 Å and 1 Fe at 1.96 to 2.10 Å (P–O–Fe 137 to 155°)"}, "lowest_mixture_of_other_formulas": [{"formula": "FeSb3(PO4)6", "space_group": "R3", "share_of_atoms": 0.567, "formation_energy_eV_per_atom": -2.158, "structure_is_from": "Alexandria"}, {"formula": "FeP3O9", "space_group": "Cc", "share_of_atoms": 0.433, "formation_energy_eV_per_atom": -2.302, "structure_is_from": "the Materials Project"}], "energy_above_that_mixture_meV_per_atom": 6}, "notes_on_the_results": {"notes": ["Through its 6 O, Fe shares corners with 6 P. Through its 6 O, Sb shares corners with 6 P. Through their 4 O, P1 and P2 each share corners with 1 Fe, 2 Sb and 1 P (P–O–P 140°). Through their 4 O, P3 and P4 each share corners with 2 Fe, 1 Sb and 1 P (P–O–P 140°).", "Occupations of the d shells' natural orbitals, out of 1 for each spin, with U = 2.5 eV on Fe: Fe, majority 0.99 × 5 and minority 0.21, 0.19, 0.09, 0.08 × 2.", "The band gap is indirect, from Γ to the zone-boundary point k = (0.5, 0, 0). The least direct gap lies at Γ. Here k is in the reciprocal axes of the conventional cell."]}, "run_times": {"relaxation_and_ground_state": ["The learned potential PET-OMat, first guess at the structure, which DFT may not use (80 atoms): 14 s on 4 vCPUs (Intel Xeon).", "r²SCAN+U single point, 4 runs (80 atoms, 8 k-points): from 42 s (light settings) to 2.9 min (spin-polarised) on 4 vCPUs, summing to 5.5 min.", "r²SCAN+U single point, 9 runs (spin-polarised): from 15 s (80 atoms, 8 k-points, light settings) to 1.9 min (80 atoms, 48 k-points) on 16 vCPUs, summing to 7.2 min.", "r²SCAN+U single point (160 atoms, 4 k-points, spin-polarised, light settings): 4 s on one H100 GPU.", "r²SCAN+U relaxation (80 atoms, 8 k-points, spin-polarised, 6 steps): 6 s on one H100 GPU.", "r²SCAN+U single point with band energies (80 atoms, 48 k-points, bands at 26 k-points, spin-polarised): 8 s on one H100 GPU.", "r²SCAN+U single point with band energies, 2 runs (80 atoms, spin-polarised): 53 s (8 k-points, bands at 11 k-points) and 3.7 min (48 k-points, bands at 17 k-points) on 16 vCPUs (Intel Xeon).", "r²SCAN+U+SOC single point with band energies (80 atoms, 8 k-points, bands at 11 k-points): 52 s on one H100 GPU.", "Together these used 3.5 vCPU-hours and 70 s of an H100."]}}